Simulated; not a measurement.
{"formula": "RbPdPS4", "space_group": "I4/mcm", "property": "band gap", "method": {"name": "HSE06, without phonons or spin–orbit coupling, but for the values that name the coupling", "program": "dft", "known_error": "In our tests on nine compounds of Pd, Pt or Ir without moments, none an oxide, fluoride or chloride, HSE06 missed the measured gap by 0.3 eV on average, either way."}, "notes": ["Coordinates of k are in the reciprocal axes of the conventional cell."], "structure": {"cell": {"a": 8.073, "c": 12.316}, "sites": [["Rb", "4a", 0, 0, 0.25], ["Pd", "4d", 0, 0.5, 0], ["P", "4b", 0, 0.5, 0.25], ["S", "16l", 0.1363, 0.6363, 0.1413]], "relaxed_in": "r²SCAN+rVV10", "starting_structure": "a calculated one, made by putting other elements into a structure from the Materials Project or the Crystallography Open Database and relaxing it with the learned potential PET-OMat"}, "values": {"band_gap_eV": 2.59, "gap_type": "indirect", "valence_top_at": "zone-boundary point k = (0, 0, 1)", "conduction_bottom_at": "zone-boundary point k = (0.5, 0.5, 0)", "least_direct_gap_eV": 2.75, "least_direct_gap_at": "zone-boundary point k = (0.5, 0.5, 0)", "band_gap_with_spin_orbit_eV": 2.59}, "ground_state": {"method": "r²SCAN+rVV10", "program": "dft", "energy_above_hull_meV_per_atom": 0, "band_gap_eV": 1.62, "magnetic_order": "none"}, "notes_on_the_results": {"notes": ["Spin–orbit coupling doesn't change the gap in r²SCAN on this structure, and so is taken not to change HSE06's."]}, "run_times": {"this_property": ["HSE06 single point with band energies (14 atoms, 3×3×3 k-mesh, bands at 4 k-points): 17 s on 16 vCPUs (AMD EPYC).", "r²SCAN single point, 2 runs (14 atoms): 14 s (3×3×3 k-mesh) and 17 s (5×5×5 k-mesh) on 4 vCPUs (Intel Xeon).", "r²SCAN single point with band energies, 2 runs (14 atoms, 3×3×3 k-mesh): 17 s (bands at 22 k-points) and 22 s (bands at 37 k-points) on 4 vCPUs (Intel Xeon).", "r²SCAN+SOC single point with band energies (14 atoms, 3×3×3 k-mesh, with a search for the band edges over many further k-points): 7 s on 16 vCPUs (AMD EPYC).", "Together these used 11 vCPU-minutes.", "Of these, the runs added for a study of the band edges with spin–orbit coupling (methods run: r²SCAN, r²SCAN+SOC) used 6.5 vCPU-minutes.", "A calculation may also rest on runs that weren't added for it."]}}